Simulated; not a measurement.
{"formula": "MgCdZn2Se4", "space_group": "I-42m", "property": "thermal expansion", "method": {"name": "the quasi-harmonic approximation to first order (Grüneisen's relation), by finite displacements in r²SCAN+rVV10", "program": "The DFT code for the forces and stresses, with our own scripts for the phonons and their sums", "known_error": "In our test of r²SCAN on 31 insulators without moments, mostly simple and all bonded in three dimensions, which left out unsettled results, the mean coefficient near 300 K was typically 9% from the measured one, and nine in ten were within 20%."}, "notes": ["Wavevectors q are in the reciprocal axes of the conventional cell.", "The remaining notes are on the crystal's structure and ground state.", "The gap in r²SCAN+rVV10 is typically 20 to 30% too narrow, by our tests."], "values": {"mean_linear_expansion_at_300_K_1e-6_per_K": null}, "structure": {"cell": {"a": 5.795, "c": 11.774}, "sites": [["Mg", "2a", 0, 0, 0], ["Cd", "2b", 0, 0, 0.5], ["Zn", "4d", 0, 0.5, 0.25], ["Se", "8i", 0.2438, 0.2438, 0.1343]], "relaxed_in": "r²SCAN+rVV10", "starting_structure": "a calculated one from the Alexandria database"}, "ground_state": {"method": "r²SCAN+rVV10", "program": "dft", "energy_above_hull_meV_per_atom": 22, "magnetic_order": "none"}, "notes_on_the_results": {"notes": ["The expansion isn't settled, since its modes vary too much over the zone: a set of wavevectors and a finer one give mean linear coefficients of 6.0 and 6.2 × 10⁻⁶/K, and differ by up to 1.8 along an axis. The numbers that follow may be far off, and aren't counted as results. The phonons are frozen waves at 3 special wavevectors, in supercells of up to 32 atoms, with the crystal pulled and pushed by up to 0.8%. As a check, another set that samples the zone more coarsely (3 special wavevectors, in supercells of up to 32 atoms) gives a mean coefficient of 6.0 × 10⁻⁶/K and a mean Grüneisen parameter of 0.67, both at 300 K. Along an axis the two sets' coefficients differ by up to 1.8 × 10⁻⁶/K. Both sets were chosen by the learned potentials PET-OMAD and PET-MAD, which give 7.0 and 7.8 × 10⁻⁶/K for the mean coefficient at 300 K, on structures that the potentials relaxed and DFT didn't.", "At 300 K the mean linear coefficient is 6.2 × 10⁻⁶/K: 7.5 across c and 3.7 along c. The mean coefficient is 2.4 at 100 K, 5.4 at 200 K, 6.5 at 400 K, 6.7 at 500 K, 6.8 at 700 K, 6.9 at 1000 K and 6.9 at 1300 K, and averages 6.8 from 300 to 1000 K. The modes and the stiffness are kept as at 0 K, so above 300 K a real crystal's coefficient usually rises further than these do.", "At 300 K the coefficient is the mean Grüneisen parameter, 0.69, times the heat capacity, 1.58 J/(K cm³), over three times the bulk modulus, 58.4 GPa by Reuss's bound, all at the volume that zero-point motion gives at 0 K. The first two multiply to the thermal pressure coefficient, by which the pressure rises at fixed volume: 1.09 MPa/K. The full quasi-harmonic approximation, which lets the crystal soften as it swells and here, as a simplification, takes each frequency as a straight line in the strain, gives 6.4 × 10⁻⁶/K, and in insulators tends to overshoot.", "The lowest third of the modes, at 63 cm⁻¹ on average and with 45% of their kinetic energy on Se, have a Grüneisen parameter of −0.80, and add −2.5 × 10⁻⁶/K to the mean coefficient. For the middle third (166 cm⁻¹, 62% on Se) those are 1.30 and 3.9, and for the highest (239 cm⁻¹, 43% on Se) 1.70 and 4.8. In the coarser set of wavevectors the parameters differ from these by up to 0.08, and the frequencies by up to 1%.", "Modes with a negative Grüneisen parameter, which stiffen as the crystal swells, take 2.6 × 10⁻⁶/K from the mean coefficient, which is 29% of what the rest adds. In the coarser set that share is 33%. They lie at 61 cm⁻¹ on average, with 44% of their kinetic energy on Se.", "If the cell were held, the thermal pressure would grow by 1.11 across c and 1.04 along c, in MPa/K. The compliances that turn that into strain, at the volume of 0 K, are S₁₁ + S₁₂ = 16.7, S₁₃ = −10.6 and S₃₃ = 26.1 per TPa.", "Zero-point motion changes the static crystal's volume by +0.40%, and warming to 300 K by a further +0.30%, which makes 24.89 Å³ per atom. That takes the bulk modulus from the static crystal's 59.3 GPa to 57.8. The heat capacity at 300 K is 23.6 J/(K·mol of atoms) at constant volume, and 23.7 at constant pressure.", "The calculated modes' frequencies follow, in cm⁻¹ at the volume of 0 K, with each one's Grüneisen parameter under an even pressure in brackets. At q = (1/4, 0, 1/4), which stands for 25.0% of the zone: 29 (−0.75), 37 (−0.27), 56 (−0.58), 64 (−0.25), 64 (−0.84), 73 (−0.83), 76 (−0.28), 89 (−0.71), 93 (−0.50), 152 (1.17), 162 (1.14), 169 (1.25), 181 (1.42), 187 (1.38), 190 (1.69), 192 (1.75), 195 (1.74), 197 (1.86), 200 (1.98), 210 (1.84), 222 (1.65), 286 (1.59), 295 (1.52), 311 (1.63). At q = (1/4, 0, 3/4), which stands for 25.0% of the zone: 40 (−1.02), 50 (−1.02), 56 (−1.15), 62 (−0.89), 64 (−0.83), 72 (−1.08), 80 (−0.84), 83 (−0.67), 103 (0.90), 137 (1.11), 153 (1.22), 174 (1.24), 178 (1.37), 189 (1.45), 191 (2.02), 195 (2.05), 197 (1.83), 198 (2.02), 203 (1.67), 210 (1.70), 223 (1.32), 287 (1.58), 291 (1.49), 316 (1.63). At q = (1/2, 1/4, 1/4), which stands for 50.0% of the zone: 46 (−1.39), 49 (−1.13), 51 (−1.17), 61 (−0.79), 64 (−0.60), 68 (−0.89), 76 (−0.48), 89 (−0.42), 121 (0.99), 142 (0.91), 152 (0.97), 160 (0.97), 185 (1.50), 187 (1.64), 192 (1.77), 194 (1.80), 196 (1.65), 199 (1.96), 200 (1.93), 212 (1.67), 215 (1.69), 288 (1.56), 291 (1.51), 309 (1.71).", "In DFT the crystal has no imaginary mode at the wavevectors that were calculated for these numbers, near the volume that zero-point motion gives it. It is stable throughout the zone in the learned potentials PET-OMAD, PET-MAD and PET-OMat, on structures that the potentials relaxed and DFT didn't. Left out are defects, melting and other changes of phase, and any anharmonicity beyond the modes' shift with strain.", "A separate calculation of its harmonic spectrum, by frozen waves, found no imaginary mode at its own wavevectors."]}, "run_times": {"this_property": ["The learned potential PET-OMAD, relaxation, and quasi-harmonic phonons in supercells (8-atom unit cell): 80 s on 4 vCPUs (Intel Xeon).", "The learned potential PET-MAD, relaxation, and quasi-harmonic phonons in supercells (8-atom unit cell): 2.1 min on 4 vCPUs (Intel Xeon).", "The learned potential PET-OMat, relaxation, and quasi-harmonic phonons in supercells (8-atom unit cell): 79 s on 4 vCPUs (Intel Xeon).", "r²SCAN+rVV10 single point, 14 runs (8 atoms, 147 k-points): 20 to 30 s each on 4 vCPUs (Intel Xeon), summing to 5.6 min.", "r²SCAN+rVV10 single point, 256 runs (32 atoms): from 20 s to 1.7 min (both of those: 32 k-points) on 16 vCPUs, summing to 2.7 h.", "Together these used 43 vCPU-hours."]}}